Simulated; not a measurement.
{"material": "A free film of monoclinic (P2₁/c) HfO2 with (110) faces, 8 layers of cations thick, at its crystal's own lattice, bare", "series": ["A free film of HfO2, about 1.5 nm thick, at its crystal's own lattice, bare. What changes is the phase and its face.", "A free film of HfO2 with faces that come from the fluorite cube's {110}, 8 layers of cations thick, at its crystal's own lattice, bare. What changes is the phase and its face.", "A free film of a compound in the phase monoclinic (P2₁/c) with (110) faces, 8 layers of cations thick, at its crystal's own lattice, bare. What changes is the compound.", "A free film of monoclinic (P2₁/c) HfO2 with (110) faces, at its crystal's own lattice, bare. What changes is the thickness.", "A free film of monoclinic (P2₁/c) HfO2 with (110) faces, 8 layers of cations thick, bare. What changes is the strain.", "A free film of monoclinic (P2₁/c) HfO2 with (110) faces, 8 layers of cations thick, at its crystal's own lattice, with both faces ended alike. What changes is the ending.", "A free film of monoclinic (P2₁/c) HfO2 with (110) faces, 8 layers of cations thick, at its crystal's own lattice, bare. What changes is the cell, in which a larger one allows more reconstructions."], "method": "Plane-wave PAW DFT in VASP 6.6.1, with static nuclei and a 600 eV cutoff, on a neutral periodic film of Hf16O32 with 14 Å of vacuum and a dipole correction. It was cut from the crystal's r²SCAN+rVV10 structure (indexed on a cell of 5.087, 5.183 and 5.249 Å at 90.0°, 99.3° and 90.0°), with a face of 5.249 × 7.262 Å at 96.5°. Energies are on a 2×1 k-mesh that is shifted off Γ. Levels are on a 2×2 one with Γ, which can miss a band's edge, and so are HSE06's energies, as differences from r²SCAN+rVV10's. One-shot HSE06 is HSE06's energy and levels on r²SCAN+rVV10's orbitals, without self-consistency. There is no vibrational energy, substrate or electrode. The learned potential PET-MAD, with an electrostatic term of ours, relaxed 408 arrangements of a face on 2 cuts of the crystal, with the inside held, and then 21 whole films. It also relaxed 1 start made from the forms that like films take at another thickness or strain, in a smaller cell or in a like compound. With steps from PET-MAD, r²SCAN+rVV10 relaxed 1 structure. No larger cell was searched, and no other phase unless this film or a like one fell into it. Every atom was free, with no symmetry. The other functionals' values are single points on that structure and on its crystal's. By our own marks, a film keeps its phase if at most a twentieth of its middle layers' bonds break, as few are new, and as vectors they lie within 0.42 Å of the crystal's on average. A bond that moves by over 1.2 Å counts as broken.", "known_errors": ["r²SCAN+rVV10's bare surface energies, as means over Wulff shapes, against 17 measured on oxides, nearly all by calorimetry on powders: 28% off on average (our mark is 25%), and 7 are too large in size; the changes between them are 79% off (mark 50%), and 37 of 49 go the right way. This missed our marks. The measurements disagree too: monoclinic ZrO2 has 3.45 J/m² by its heat of solution (Radha et al., 2009), and 1.93 by that of adsorbing water (Drazin and Castro, 2015).", "r²SCAN+rVV10's shifts of the outer atoms, against 18 from diffraction on TiO2, Al2O3, MgO and ZnO: 64% off on average (our mark is 40%), and 12 are too large in size; 16 of 18 have the right sign. This missed our marks.", "The crystals' ionisation energies in HSE06, one-shot or self-consistent, against 9 from photoemission on oxides and GaN: 7% off on average (our mark is 10%), and 3 are too large in size; the changes between them are 71% off (mark 50%), and 24 of 27 go the right way. This missed our marks.", "A search with twice the effort, from another seed, found a lower form, by over 0.02 J/m², in 0 of 40 bare films that keep their phase. The largest gain was 0.00 J/m², or 0% of their mean surface energy.", "The records give the forms so found, but a film with no such start may have missed as much.", "In PBEsol, Quantum ESPRESSO's energies for each area differ from VASP's by 1.1% on average, in 82 of our bare films.", "On average over the 348 of our bare HfO2 films that had both, one-shot HSE06 differs from self-consistent HSE06 by 0.3% in the energy for each area, +0.05 eV (+0.6%) in the ionisation energy and +0.13 eV (+2.5%) in the gap.", "Another code, our DFT code, with its own PAW files, puts the polar, antipolar and tetragonal crystals' r²SCAN+rVV10 energies over the monoclinic's within 2.1 meV per cation of VASP's, and within 3.5%."], "thickness_at_the_crystal's_density_nm": 1.44, "r²SCAN+rVV10_phase": "Of the 78 bonds that its middle has as cut, it has broken 0, and it has made 0 new. As vectors they lie 0.09 Å from the crystal's. The coordination there is 6.7. So it keeps its phase.", "energies": {"about": "The film's energy over that of its crystal, for the area of its two faces, so it's their mean.", "surface_energy_J_per_m2": {"r²SCAN+rVV10": 1.9, "r²SCAN": 1.663, "PBEsol": 1.53, "LDA": 1.719, "one-shot HSE06": 1.516, "HSE06": 1.51, "spread_as_percent_of_the_main_value": 21}, "the_compound's_usual_phase": "monoclinic (P2₁/c)", "the_film's_energy_over_that_phase's_crystal_meV_per_cation": {"r²SCAN+rVV10": 561.5, "r²SCAN": 491.3, "PBEsol": 452.1, "LDA": 507.9, "one-shot HSE06": 447.9, "HSE06": 446.1}}, "r²SCAN+rVV10_stress": {"about": "The film's stress beyond its crystal's, as the mean of its two faces. It's positive where a face would shrink, and x is along the cell's first axis.", "surface_stress_N_per_m": {"xx": -2.43, "yy": 1.67, "xy": 0.23}}, "levels_eV": {"the_top's_vacuum_over_the_bottom's": {"r²SCAN+rVV10": 0.0, "r²SCAN": 0.0, "PBEsol": 0.0, "LDA": 0.0, "HSE06": 0.0}, "about_the_edges": "Against the vacuum beside each face. The film's own edges are its last filled and first empty levels, wherever in the film they lie. The crystal's edges are those of the bulk, placed by the mean potential at the middle layers' cations, so they leave out surface states and confinement.", "the_film's_own_edges": {"r²SCAN+rVV10": {"top": {"ionisation_energy": 6.09, "electron_affinity": 1.78}, "bottom": {"ionisation_energy": 6.09, "electron_affinity": 1.78}, "gap": 4.31}, "one-shot HSE06": {"top": {"ionisation_energy": 6.83, "electron_affinity": 1.52}, "bottom": {"ionisation_energy": 6.83, "electron_affinity": 1.52}, "gap": 5.32}, "HSE06": {"top": {"ionisation_energy": 6.76, "electron_affinity": 1.57}, "bottom": {"ionisation_energy": 6.76, "electron_affinity": 1.57}, "gap": 5.19}}, "the_crystal's_edges": {"r²SCAN+rVV10": {"top": {"ionisation_energy": 6.19, "electron_affinity": 1.63}, "bottom": {"ionisation_energy": 6.19, "electron_affinity": 1.64}, "gap": 4.56}, "one-shot HSE06": {"top": {"ionisation_energy": 6.92, "electron_affinity": 1.17}, "bottom": {"ionisation_energy": 6.93, "electron_affinity": 1.17}, "gap": 5.75}, "HSE06": {"top": {"ionisation_energy": 6.85, "electron_affinity": 1.2}, "bottom": {"ionisation_energy": 6.86, "electron_affinity": 1.2}, "gap": 5.65}}}, "r²SCAN+rVV10_structure": {"about": "Coordinations are Hoppe's effective ones, with their weighted bond lengths. An anion's charge is Bader's, with its hydrogens'. A face's anions are those down to 1.2 Å under its outer layer of cations.", "space_group_within_0.05_A": "P-1", "its_cut_leaves_two_like_faces": true, "the_crystal": {"coordination": 6.8, "bond_A": 2.125, "bader_charge_e": 2.65, "anions": ["4 O on 3 cations at 2.08 Å, -1.30 e", "4 O on 4 cations at 2.19 Å, -1.35 e"]}, "layers_of_cations_from_the_top": {"coordination": [5.3, 6.5, 6.7, 6.7, 6.7, 6.7, 6.5, 5.3], "bond_A": [2.063, 2.121, 2.117, 2.123, 2.123, 2.117, 2.122, 2.063], "bader_charge_e": [2.58, 2.63, 2.65, 2.65, 2.65, 2.65, 2.63, 2.58]}, "spacings_between_them_A": [1.256, 2.256, 1.426, 2.163, 1.426, 2.255, 1.256], "their_changes_from_the_crystal's_percent": [-16.5, 7.3, -5.2, 2.9, -5.2, 7.3, -16.5], "each_face's_anions_and_any_foreign_ones_inside": {"top": ["1 O on 2 cations at 1.98 Å, -1.25 e", "4 O on 3 cations at 2.10 Å, -1.31 e"], "bottom": ["1 O on 2 cations at 1.98 Å, -1.25 e", "4 O on 3 cations at 2.10 Å, -1.31 e"]}, "cell_A": [[5.249, 0.0, 0.0], [-0.822, 7.215, 0.0], [0.0, 0.0, 26.9]], "fractional_positions": {"O": "0.3678 0.5195 0.7403; 0.8941 0.5349 0.7380; 0.4957 0.9260 0.7353; 0.0179 0.0150 0.7266; 0.7538 0.2566 0.6858; 0.2676 0.3243 0.6646; 0.8970 0.7444 0.6622; 0.3911 0.7334 0.6579; 0.4732 0.0378 0.6094; 0.9762 0.0509 0.6063; 0.6120 0.4441 0.6033; 0.1255 0.5278 0.5805; 0.8265 0.7668 0.5543; 0.3412 0.8579 0.5310; 0.9844 0.2470 0.5269; 0.4869 0.2553 0.5251; 0.5544 0.5567 0.4749; 0.0569 0.5649 0.4731; 0.7002 0.9540 0.4690; 0.2149 0.0451 0.4457; 0.9158 0.2842 0.4195; 0.4293 0.3678 0.3967; 0.0650 0.7611 0.3937; 0.5680 0.7741 0.3906; 0.6501 0.0786 0.3420; 0.1441 0.0675 0.3378; 0.7734 0.4876 0.3354; 0.2871 0.5552 0.3142; 0.0234 0.7969 0.2734; 0.5456 0.8857 0.2647; 0.1469 0.2770 0.2620; 0.6732 0.2924 0.2597", "Hf": "0.0798 0.3019 0.7262; 0.1749 0.7594 0.7214; 0.6156 0.5085 0.6801; 0.6938 0.9767 0.6741; 0.1645 0.8067 0.5970; 0.2579 0.2762 0.5895; 0.7032 0.0189 0.5436; 0.7890 0.4911 0.5368; 0.2523 0.3209 0.4632; 0.3381 0.7931 0.4564; 0.7833 0.5357 0.4105; 0.8768 0.0053 0.4030; 0.3473 0.8352 0.3259; 0.4255 0.3034 0.3199; 0.8662 0.0525 0.2786; 0.9613 0.5100 0.2738"}}, "run_times": ["a crystal's r²SCAN+rVV10 relaxation in VASP, with steps from PET-MAD (12 atoms): 473 s on 16 vCPUs (AMD EPYC).", "a search of the faces with the learned potential PET-MAD, 3 runs (48 atoms): 143 to 252 s each on 16 vCPUs (AMD EPYC, Intel Xeon).", "a film's r²SCAN+rVV10 relaxation in VASP, with steps from PET-MAD (48 atoms): 497 s on 16 vCPUs (AMD EPYC).", "relaxations with the learned potential PET-MAD, 2 runs (48 atoms): 19 to 36 s each on 8 vCPUs (AMD EPYC).", "a film's single points in VASP, in r²SCAN+rVV10, r²SCAN, PBEsol and the LDA, with Bader's charges by critic2 (48 atoms): 893 s on 16 vCPUs (AMD EPYC).", "a film's one-shot HSE06 single point in VASP, after one in r²SCAN+rVV10 (48 atoms): 683 s on 16 vCPUs (AMD EPYC).", "a film's HSE06 single point in VASP, after one in r²SCAN+rVV10 (48 atoms): 2,405 s on 32 vCPUs (Intel Xeon).", "a crystal's single points in VASP, in r²SCAN+rVV10, r²SCAN, PBEsol and the LDA, with Bader's charges by critic2 (12 atoms): 161 s on 8 vCPUs (AMD EPYC).", "a crystal's one-shot HSE06 single point in VASP, after one in r²SCAN+rVV10, 2 runs (12 atoms): 135 to 168 s each on 8 vCPUs (AMD EPYC).", "a crystal's HSE06 single point in VASP, after one in r²SCAN+rVV10, 2 runs (12 atoms): 583 to 1,142 s each on 32 vCPUs (AMD EPYC).", "a crystal's single points in VASP, in r²SCAN+rVV10, r²SCAN, PBEsol and the LDA, with Bader's charges by critic2 (12 atoms): 176 s on 16 vCPUs (AMD EPYC)."]}